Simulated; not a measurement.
{"formula": "MnGaTaO6", "space_group": "P4_2nm", "property": "refractive index and optical absorption", "method": {"name": "r²SCAN+U by independent particles, moved to HSE06's gap, without excitons, local fields, phonons or spin–orbit coupling", "program": "dft", "known_error": "We have no test on magnets, and in our tests on 54 other crystals with direct gaps over 1.2 eV, it missed the refractive index measured below the gap by 3% on average."}, "notes": ["In a magnet one shift for all transitions is crude, and those within an ion's own shell, which colour many such crystals, are missing.", "The onsets share the error of HSE06's gap. In our tests on 44 magnetic insulators of 3d metals, HSE06 missed the measured gap, mostly an edge of absorption, by 0.7 eV on average, and was usually too wide.", "The remaining notes are on the crystal's structure and ground state.", "In our tests on oxides, the gap in r²SCAN with a U missed measured ones by 0.5 eV on average, and was about as often too wide as too narrow.", "r²SCAN+U can choose the wrong magnetic order, or give one to a crystal that really has none."], "values": {"refractive_index_at_long_wavelengths": 2.33, "electronic_permittivity": 5.45, "refractive_index_at_589_nm": 2.45, "refractive_index_at_589_nm_by_polarisation": {"across c": 2.4, "along c": 2.53}, "birefringence_at_long_wavelengths": 0.125, "birefringence_at_589_nm": 0.128, "abbe_number": null, "onset_of_direct_absorption_at_1_per_μm_eV": 3.31, "onset_above_band_gap_eV": 0.76, "onset_of_direct_absorption_at_10_per_μm_eV": 3.79, "direct_absorption_at_589_nm_per_μm": 0, "efficiency_of_an_ideal_solar_cell_0.5_μm_thick_by_direct_absorption_percent": 2.1}, "structure": {"cell": {"a": 4.565, "c": 8.905}, "sites": [["Mn", "2a", 0, 0, 0], ["Ga", "2a", 0, 0, 0.3319], ["Ta", "2a", 0, 0, 0.6653], ["O", "4c", 0.1912, 0.1912, 0.1617], ["O", "4c", 0.1933, 0.1933, 0.8374], ["O", "4c", 0.2044, 0.2044, 0.5012]], "relaxed_in": "r²SCAN+U (U = 1.7 eV on Mn)", "starting_structure": "a calculated one from the Alexandria database"}, "ground_state": {"method": "r²SCAN+U", "program": "dft", "energy_above_hull_meV_per_atom": 26, "magnetic_order": "antiferromagnetic"}, "notes_on_the_results": {"notes": ["Every transition is moved up by 1.11 eV, which makes the least direct gap 2.56 eV, as in HSE06. That is also its band gap.", "The transition across r²SCAN+U's least direct gap is forbidden or nearly so: its Kane energy 2|p|²/m is under 0.01 eV. The first transition at that point whose mean Kane energy is 1 eV or more lies 1.91 eV higher.", "Direct absorption that is under 1 per μm, but can still matter in a thick piece, begins at the least direct gap of 2.56 eV.", "Some polarisation reaches 1 per μm at 3.27 eV, and at 3.57 eV all of them do, a spread of 0.30 eV. By axis, it is first reached at 3.27 eV across c and 3.57 eV along c. In between, the strongest absorption falls back to 1.4 per μm, at 3.37 eV.", "Up to 10 eV, the mean ε₂, smoothed, has peaks of 6.8 at 5.2 eV, 6.1 at 5.9 eV and 8.7 at 7.0 eV.", "The mean index rises by 0.0954 from 656 to 486 nm, for an Abbe number of 15.2, which doesn't count, since the crystal absorbs at or near those wavelengths.", "Sunlight (AM1.5G) offers 5.5 mA/cm² above the band gap of 2.56 eV, of which a film 500 nm thick on a mirror, with no reflection at its front, absorbs 1.1. With only the radiative loss of a perfect absorber with that gap, a film's efficiency would be 2.1%."]}, "run_times": {"this_property": ["HSE06 single point with band energies (36 atoms, 32 k-points, bands at 1 k-point, spin-polarised): 97 s on 32 vCPUs (AMD EPYC).", "r²SCAN+U single point with independent-particle optics, 2 runs (36 atoms, 128 k-points, spin-polarised): 53 s (1 k-point for the optics, 84 empty bands) and 26 min (129 empty bands) on 16 vCPUs (AMD EPYC).", "Together these used 8.1 vCPU-hours."]}}